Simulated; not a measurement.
{"formula": "BaRhO3", "space_group": "P6_3/mmc", "property": "shifts of the vibrations at Γ with pressure", "method": {"name": "harmonic modes at Γ, from force constants by displacements in r²SCAN, in cells with 2% less and more volume, with the shape and atoms relaxed, in the same magnetic order", "program": "The DFT code, with our own scripts for the modes and their slopes", "known_error": "In our only test on a metal, Sb, the slope was nearly twice the measured one, while in 14 insulators without moments, half of 62 measured slopes, all under 10 cm⁻¹ per GPa, were met within 0.4."}, "notes": ["A Grüneisen parameter is −d ln ν/d ln V, and a slope is that times the frequency over the bulk modulus, both at zero pressure and 0 K.", "A line whose frequency is imaginary or zero is given no shift.", "In our tests, two codes' Grüneisen parameters differed by up to 0.15 for lines above 170 cm⁻¹, and mostly by up to 0.4 for those from 90 to 150, and none under 90 was compared. For a line near 90 cm⁻¹ that pressure softens fast, they were −5.9 and −4.4.", "A negative frequency is an imaginary one.", "The k-points can move a metal's low modes far: in our tests a denser mesh raised one by half in one metal, and made a large imaginary one real in another.", "The remaining notes are on the crystal's structure and ground state.", "A real form can lie above another if it is made at high pressure or temperature. DFT can also misrank two forms, as r²SCAN puts rutile above anatase, and hcp Co above bcc.", "Without a U, r²SCAN can turn an insulating oxide or halide with moments into a metal.", "r²SCAN can give a metal moments that are too large, or that the real one lacks, and can choose the wrong order."], "caution": "Some of these results are doubtful; see the notes after them.", "values": {"highest_mode_slope_cm-1_per_GPa": null, "highest_mode_gruneisen_parameter": null, "least_gruneisen_parameter_of_modes_from_50_cm-1": null, "modes": [{"frequency_cm-1": -82, "symmetry": "B1u", "allowed_in": "neither Raman nor infrared", "gruneisen_parameter": null, "slope_cm-1_per_GPa": null, "kinetic_energy_and_motion": "O 100%"}, {"frequency_cm-1": -69, "symmetry": "E2u", "allowed_in": "neither Raman nor infrared", "gruneisen_parameter": null, "slope_cm-1_per_GPa": null, "kinetic_energy_and_motion": "O 76%, Rh 16%"}, {"frequency_cm-1": 52, "symmetry": "A2u", "allowed_in": "infrared", "gruneisen_parameter": null, "slope_cm-1_per_GPa": null, "kinetic_energy_and_motion": "Ba 74%, Rh 18%"}, {"frequency_cm-1": 58, "symmetry": "B2u", "allowed_in": "neither Raman nor infrared", "gruneisen_parameter": null, "slope_cm-1_per_GPa": null, "kinetic_energy_and_motion": "Ba 99%"}, {"frequency_cm-1": 64, "symmetry": "A1u", "allowed_in": "neither Raman nor infrared", "gruneisen_parameter": null, "slope_cm-1_per_GPa": null, "kinetic_energy_and_motion": "O 100%"}, {"frequency_cm-1": 86, "symmetry": "E2g", "allowed_in": "Raman", "gruneisen_parameter": null, "slope_cm-1_per_GPa": null, "kinetic_energy_and_motion": "Ba 89%"}, {"frequency_cm-1": 87, "symmetry": "E1u", "allowed_in": "infrared", "gruneisen_parameter": null, "slope_cm-1_per_GPa": null, "kinetic_energy_and_motion": "O 97%"}, {"frequency_cm-1": 94, "symmetry": "B1g", "allowed_in": "neither Raman nor infrared", "gruneisen_parameter": null, "slope_cm-1_per_GPa": null, "kinetic_energy_and_motion": "Ba 96%"}, {"frequency_cm-1": 100, "symmetry": "E2u", "allowed_in": "neither Raman nor infrared", "gruneisen_parameter": null, "slope_cm-1_per_GPa": null, "kinetic_energy_and_motion": "Ba 91%"}, {"frequency_cm-1": 109, "symmetry": "E1u", "allowed_in": "infrared", "gruneisen_parameter": null, "slope_cm-1_per_GPa": null, "kinetic_energy_and_motion": "Ba 96%"}, {"frequency_cm-1": 111, "symmetry": "A2u", "allowed_in": "infrared", "gruneisen_parameter": null, "slope_cm-1_per_GPa": null, "kinetic_energy_and_motion": "Ba 77%"}, {"frequency_cm-1": 121, "symmetry": "E1u", "allowed_in": "infrared", "gruneisen_parameter": null, "slope_cm-1_per_GPa": null, "kinetic_energy_and_motion": "Ba 53%, Rh 34%"}, {"frequency_cm-1": 184, "symmetry": "E2g", "allowed_in": "Raman", "gruneisen_parameter": null, "slope_cm-1_per_GPa": null, "kinetic_energy_and_motion": "Rh 63%, O 26%"}, {"frequency_cm-1": 195, "symmetry": "E2u", "allowed_in": "neither Raman nor infrared", "gruneisen_parameter": null, "slope_cm-1_per_GPa": null, "kinetic_energy_and_motion": "Rh 73%, O 26%"}, {"frequency_cm-1": 206, "symmetry": "B1g", "allowed_in": "neither Raman nor infrared", "gruneisen_parameter": null, "slope_cm-1_per_GPa": null, "kinetic_energy_and_motion": "Rh 73%, O 23%"}, {"frequency_cm-1": 208, "symmetry": "B2u", "allowed_in": "neither Raman nor infrared", "gruneisen_parameter": null, "slope_cm-1_per_GPa": null, "kinetic_energy_and_motion": "Rh 79%, O 21%"}, {"frequency_cm-1": 209, "symmetry": "E1u", "allowed_in": "infrared", "gruneisen_parameter": null, "slope_cm-1_per_GPa": null, "kinetic_energy_and_motion": "O 97%"}, {"frequency_cm-1": 209, "symmetry": "E2u", "allowed_in": "neither Raman nor infrared", "gruneisen_parameter": null, "slope_cm-1_per_GPa": null, "kinetic_energy_and_motion": "O 99%"}, {"frequency_cm-1": 225, "symmetry": "A2u", "allowed_in": "infrared", "gruneisen_parameter": null, "slope_cm-1_per_GPa": null, "kinetic_energy_and_motion": "O 85%"}, {"frequency_cm-1": 244, "symmetry": "E1g", "allowed_in": "Raman", "gruneisen_parameter": null, "slope_cm-1_per_GPa": null, "kinetic_energy_and_motion": "Rh 87%"}, {"frequency_cm-1": 251, "symmetry": "B2u", "allowed_in": "neither Raman nor infrared", "gruneisen_parameter": null, "slope_cm-1_per_GPa": null, "kinetic_energy_and_motion": "O 97%"}, {"frequency_cm-1": 253, "symmetry": "A2g", "allowed_in": "neither Raman nor infrared", "gruneisen_parameter": null, "slope_cm-1_per_GPa": null, "kinetic_energy_and_motion": "O 100%"}, {"frequency_cm-1": 269, "symmetry": "B1u", "allowed_in": "neither Raman nor infrared", "gruneisen_parameter": null, "slope_cm-1_per_GPa": null, "kinetic_energy_and_motion": "O 100%"}, {"frequency_cm-1": 291, "symmetry": "A1g", "allowed_in": "Raman", "gruneisen_parameter": null, "slope_cm-1_per_GPa": null, "kinetic_energy_and_motion": "Rh 92%"}, {"frequency_cm-1": 361, "symmetry": "E1u", "allowed_in": "infrared", "gruneisen_parameter": null, "slope_cm-1_per_GPa": null, "kinetic_energy_and_motion": "O 91%"}, {"frequency_cm-1": 364, "symmetry": "E2g", "allowed_in": "Raman", "gruneisen_parameter": null, "slope_cm-1_per_GPa": null, "kinetic_energy_and_motion": "O 87%"}, {"frequency_cm-1": 421, "symmetry": "E2u", "allowed_in": "neither Raman nor infrared", "gruneisen_parameter": null, "slope_cm-1_per_GPa": null, "kinetic_energy_and_motion": "O 93%; stretches Rh–O"}, {"frequency_cm-1": 443, "symmetry": "E1g", "allowed_in": "Raman", "gruneisen_parameter": null, "slope_cm-1_per_GPa": null, "kinetic_energy_and_motion": "O 87%; stretches Rh–O"}, {"frequency_cm-1": 443, "symmetry": "A2u", "allowed_in": "infrared", "gruneisen_parameter": null, "slope_cm-1_per_GPa": null, "kinetic_energy_and_motion": "O 81%, Rh 19%; stretches Rh–O"}, {"frequency_cm-1": 488, "symmetry": "E1u", "allowed_in": "infrared", "gruneisen_parameter": null, "slope_cm-1_per_GPa": null, "kinetic_energy_and_motion": "O 86%; stretches Rh–O"}, {"frequency_cm-1": 498, "symmetry": "B1g", "allowed_in": "neither Raman nor infrared", "gruneisen_parameter": null, "slope_cm-1_per_GPa": null, "kinetic_energy_and_motion": "O 76%, Rh 23%; stretches Rh–O"}, {"frequency_cm-1": 526, "symmetry": "E2g", "allowed_in": "Raman", "gruneisen_parameter": null, "slope_cm-1_per_GPa": null, "kinetic_energy_and_motion": "O 83%, Rh 17%; stretches Rh–O"}, {"frequency_cm-1": 578, "symmetry": "B2u", "allowed_in": "neither Raman nor infrared", "gruneisen_parameter": null, "slope_cm-1_per_GPa": null, "kinetic_energy_and_motion": "O 82%, Rh 18%; stretches Rh–O"}, {"frequency_cm-1": 603, "symmetry": "A2u", "allowed_in": "infrared", "gruneisen_parameter": null, "slope_cm-1_per_GPa": null, "kinetic_energy_and_motion": "O 99%; stretches Rh–O"}, {"frequency_cm-1": 606, "symmetry": "A1g", "allowed_in": "Raman", "gruneisen_parameter": null, "slope_cm-1_per_GPa": null, "kinetic_energy_and_motion": "O 92%; stretches Rh–O"}, {"frequency_cm-1": 606, "symmetry": "E1u", "allowed_in": "infrared", "gruneisen_parameter": null, "slope_cm-1_per_GPa": null, "kinetic_energy_and_motion": "O 96%; stretches Rh–O"}, {"frequency_cm-1": 611, "symmetry": "E2u", "allowed_in": "neither Raman nor infrared", "gruneisen_parameter": null, "slope_cm-1_per_GPa": null, "kinetic_energy_and_motion": "O 97%; stretches Rh–O"}, {"frequency_cm-1": 611, "symmetry": "B2u", "allowed_in": "neither Raman nor infrared", "gruneisen_parameter": null, "slope_cm-1_per_GPa": null, "kinetic_energy_and_motion": "O 100%; stretches Rh–O"}], "bulk_modulus_GPa": 121, "percent_change_of_axes_for_1_percent_of_volume": {"a": 0.36, "c": 0.28}}, "structure": {"cell": {"a": 5.747, "c": 9.636}, "sites": [["Ba", "2a", 0, 0, 0], ["Ba", "2c", "1/3", "2/3", 0.25], ["Rh", "4f", "1/3", "2/3", 0.6138], ["O", "6g", 0.5, 0, 0], ["O", "6h", 0.8177, 0.6354, 0.25]], "relaxed_in": "r²SCAN", "starting_structure": "a measured one from the Crystallography Open Database"}, "ground_state": {"method": "r²SCAN", "program": "dft", "energy_above_hull_meV_per_atom": 15, "magnetic_order": "ferromagnetic"}, "notes_on_the_results": {"notes": ["The line at 208 cm⁻¹ moves too unevenly on the two sides to have a single slope. Squeezing and stretching give Grüneisen parameters of 3.62 and 1.27. Any other figure for such a line is the mean of the two sides', and counts as no value.", "If it's really a metal, free electrons largely hide the infrared lines.", "An imaginary frequency means that in r²SCAN the crystal would distort along that vibration. Moving the atoms along the vibration at 82i cm⁻¹ would lower the space group to P-62c.", "No shift counts as a value, since the structure is unstable as calculated.", "Its harmonic spectrum, by frozen waves, has a mode of 83i cm⁻¹ at Γ, so the crystal may distort at 0 K, and all of this is for the undistorted structure. r²SCAN can invent an imaginary mode in a magnetic metal: in our test it gave a stable ferromagnet (hcp Co) a large one, in two programs.", "The remaining notes are on the crystal's structure and ground state.", "The crystal lies 15 meV per atom above another structure of this formula, one from our own calculations in space group Pnma.", "The Rh ions lie on a symmetry axis and, by a rough count from the net moment, may have their d level partly filled. Uniform strains that split it led to no clearly lower state, but no run started from a Jahn–Teller distortion that alternates from ion to ion. So r²SCAN could have missed a gap that needs such a distortion, or an order of the orbitals or charges.", "The ground state leaves out spin–orbit coupling, which is strong on Rh, and can change or remove the moments, and with them the order and any gap."]}, "run_times": {"this_property": ["r²SCAN relaxation in a fixed cell, 5 runs (20 atoms, 405 k-points, spin-polarised): from 26 s (2 steps) to 37 s (4 steps) on 16 vCPUs (AMD EPYC), summing to 2.5 min.", "r²SCAN finite-difference Γ-point phonons with their ground state, 3 runs (20 atoms, 405 k-points, spin-polarised): 17 to 19 min each on 16 vCPUs (AMD EPYC), summing to 55 min.", "Together these used 15 vCPU-hours."]}}